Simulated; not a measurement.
{"formula": "CsBiMgI6", "space_group": "P312", "property": "band gap", "method": {"name": "HSE06, without phonons or spin–orbit coupling, but for the values that name the coupling", "program": "dft", "known_error": "In our tests on 56 compounds of Tl, Pb or Bi, HSE06 without spin–orbit coupling missed the measured gap by 0.5 eV on average, and was usually too wide."}, "notes": ["HSE06's band edges were sought on its k-mesh, at points where the ground state's bands lie at or near their edges, and where its own levels pointed to a narrower gap. So a place that symmetry doesn't fix is usually taken from those bands, and is only rough.", "The change that spin–orbit coupling makes to the gap is from HSE06 made self-consistent with it.", "In our tests on 16 gaps under 4 eV, HSE06 with the coupling was 0.2 eV narrower than measured on average, and it can be 1 eV narrower in an ionic crystal.", "Coordinates of k are in the reciprocal axes of the conventional cell."], "structure": {"cell": {"a": 7.677, "c": 8.537}, "sites": [["Cs", "1a", 0, 0, 0], ["Bi", "1d", "1/3", "2/3", 0.5], ["Mg", "1f", "2/3", "1/3", 0.5], ["I", "6l", 0.3716, 0.0158, 0.2968]], "relaxed_in": "r²SCAN+rVV10", "starting_structure": "a calculated one from the Alexandria database"}, "values": {"band_gap_eV": 3.65, "gap_type": "indirect", "valence_top_at": "near k = (0.33, −0.14, 0.45)", "conduction_bottom_at": "near k = (0.66, −0.33, 0.21)", "least_direct_gap_eV": 3.68, "least_direct_gap_at": "near k = (0.63, −0.31, 0.26)", "band_gap_with_spin_orbit_eV": 2.45, "gap_type_with_spin_orbit": "indirect, but nearly direct", "least_direct_gap_with_spin_orbit_eV": 2.46}, "ground_state": {"method": "r²SCAN+rVV10", "program": "dft", "energy_above_hull_meV_per_atom": 57, "band_gap_eV": 3.22, "band_gap_with_spin_orbit_eV": 2.09, "magnetic_order": "none"}, "run_times": {"this_property": ["HSE06 single point with band energies, 2 runs (9 atoms): 20 s (12 k-points, bands at 5 k-points) and 2.8 min (3×3×3 k-mesh, bands at 6 k-points) on 16 vCPUs.", "HSE06+SOC single point with band energies (9 atoms, 12 k-points, bands at 5 k-points): 4.1 min on 32 vCPUs (Intel Xeon).", "Together these used 3.0 vCPU-hours."]}}